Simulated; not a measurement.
{"formula": "Ca2RhZn3", "space_group": "R-3m", "property": "electric field gradients and quadrupole couplings", "method": {"name": "r²SCAN", "program": "dft", "known_error": "In our tests on 74 crystals, 83 quadrupole couplings of various elements lay typically 10% from the measured ones, and within 25% four times in five, though small ones can be far off."}, "notes": ["The gradients are for atoms at rest. Vzz is the tensor's principal value of largest size. A coupling is the size of eQVzz/h, for the isotope's tabulated quadrupole moment Q (Stone, IAEA, INDC(NDS)-0833, 2021)."], "caution": "Some of these results are doubtful; see the notes after them.", "values": {"sites": {"Ca": {"Vzz_1e21_V_per_m2": 1.21, "asymmetry": 0.0, "isotope": "43Ca", "quadrupole_coupling_size_MHz": 1.19, "highest_NQR_line_MHz": 0.256}, "Rh": {"Vzz_1e21_V_per_m2": -2.81, "asymmetry": 0.0}, "Zn": {"Vzz_1e21_V_per_m2": -5.16, "asymmetry": 0.03, "Vzz_axis": "towards a neighbouring Rh", "isotope": "67Zn", "quadrupole_coupling_size_MHz": 15.2, "highest_NQR_line_MHz": 4.56}}}, "structure": {"cell": {"a": 5.382, "c": 13.322}, "sites": [["Ca", "6c", 0, 0, 0.3722], ["Rh", "3a", 0, 0, 0], ["Zn", "9d", 0.5, 0, 0.5]], "relaxed_in": "r²SCAN", "starting_structure": "a calculated one from the Alexandria database"}, "ground_state": {"method": "r²SCAN", "program": "dft", "energy_above_hull_meV_per_atom": 25, "magnetic_order": "none"}, "notes_on_the_results": {"notes": ["Among the atoms of Zn, Vzz lies along 3 different directions.", "At Ca and Rh, a coarser mesh of k-points may change the gradient by up to a quarter, or by 0.04 × 10²¹ V/m² where it is small.", "The remaining notes are on the crystal's structure and ground state.", "The crystal lies 25 meV per atom above another structure of this formula, one built by analogy with a form of Ca₂RhAl₃, in space group P6_3/mmc."]}, "run_times": {"this_property": ["r²SCAN single point with electric field gradients (6 atoms, 15×15×15 k-mesh): 14 s on 16 vCPUs (AMD EPYC).", "r²SCAN single point with electric field gradients (6 atoms, 12×12×12 k-mesh): 22 s on 4 vCPUs (AMD EPYC).", "Together these used 5.2 vCPU-minutes."]}}